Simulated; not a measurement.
{"formula": "Cs2PtAs", "space_group": "Amm2", "property": "orbital make-up of the electronic states", "method": {"name": "r²SCAN+rVV10, with Löwdin's projections of the states", "program": "our DFT code", "known_error": "In our tests on 61 crystals, our DFT code and VASP agreed within 0.05 eV on a centre and 1 point on a share nine times in ten, but another choice of orbitals often changes a share by 10 to 60% of itself, and typically moves a centre by 0.1 eV, or by 0.3 for an early metal's d and 0.7 for a metal's p."}, "notes": ["Our DFT code projects the states on free atoms' orbitals, made orthogonal by Löwdin's method, and our own script averages over energy, so counts and shares are approximate.", "A shell's centre is the mean energy of the middle 80% of its filled states, over all its element's atoms, and its marks are the means around their 10% and 90% points. Its count includes its share of the bonds, so a formally empty shell has one too.", "Energies are from the Fermi level, and states are counted down to −12 eV, or −17 for Cs 5p, As 4s and As 4p. A shell may have gaps between its marks, so its centre is a mean and needn't be a level. Weight in a distant band can pull a mark far out, and the centre too.", "Densities of states are of both spins, and are converged to about 5%, except beside narrow peaks and in dips. Those at the Fermi level are averaged over about 0.1 eV, so beside a steep edge they take in its tail.", "The empty d shell of Cs isn't projected on, though those of Ca, Sr and Ba are. So the other atoms' figures take in part of that weight, and can read up to about a fifth higher than they would beside one of those three.", "The rest of the states lies in shells that aren't named, such as most elements' outer s, or in no orbital, as between the atoms. Most metals' empty p shells aren't projected on, so their neighbours' counts and shares take in part of that weight.", "These states are calculated without spin–orbit coupling, which would split Cs 5p and Pt 5d.", "The remaining notes are on the crystal's structure and ground state.", "r²SCAN+rVV10 can give a metal moments that are too large, or that the real one lacks, and can choose the wrong order."], "structure": {"cell": {"a": 6.839, "b": 11.008, "c": 7.462}, "sites": [["Cs", "4d", 0, 0.1678, 0], ["Cs", "4e", 0.5, 0.1753, 0.3337], ["Pt", "4c", 0.292, 0, 0.6697], ["As", "2a", 0, 0, 0.4988], ["As", "2b", 0.5, 0, 0.9288]], "relaxed_in": "r²SCAN+rVV10", "starting_structure": "a calculated one from the Alexandria database"}, "values": {"filled_shells": {"Cs 5p": {"electrons_per_atom": 5.9, "centre_eV": -10.17, "lower_mark_eV": -10.9, "upper_mark_eV": -9.6}, "Pt 5d": {"electrons_per_atom": 9.2, "centre_eV": -2.65, "lower_mark_eV": -4.4, "upper_mark_eV": -1.3}, "As 4s": {"electrons_per_atom": 1.7, "centre_eV": -10.8, "lower_mark_eV": -11.7, "upper_mark_eV": -6.9}, "As 4p": {"electrons_per_atom": 4.1, "centre_eV": -2.47, "lower_mark_eV": -4.9, "upper_mark_eV": -0.5}}, "states_at_the_fermi_level_per_eV_per_atom": 0.31, "mean_states_per_eV_per_atom_in_ranges_from_the_fermi_level": {"−1.5 to 0 eV": 0.46, "−0.3 to 0 eV": 0.58, "0 to 0.3 eV": 0.28, "0 to 1.5 eV": 0.21}, "shares_at_the_fermi_level_percent": {"As 4p": 47, "Pt 5d": 33, "the rest": 20}, "states_at_the_fermi_level_per_eV_per_atom_of_its_element": {"Pt 5d": 0.41, "As 4s": 0.003, "As 4p": 0.58}}, "ground_state": {"method": "r²SCAN+rVV10", "program": "our DFT code", "energy_above_hull_meV_per_atom": 0, "magnetic_order": "antiferromagnetic"}, "notes_on_the_results": {"notes": ["Within 1.5 eV of the Fermi level the density of states, per eV and atom and averaged over about 0.1 eV, is highest (0.76) at −1.20 eV. Unaveraged, it is under 0.002, as in a gap or a very light band, from about +0.73 to +1.23 eV.", "The remaining notes are on the crystal's structure and ground state.", "Spin–orbit coupling takes the ground state's density of states at the Fermi level from 0.31 to 0.38 per eV per atom."]}, "run_times": {"this_property": ["Our DFT code, r²SCAN+rVV10 single point with density of states (16 atoms, 100 k-points, 540-point k-mesh for the density of states, spin-polarised): 3.2 min on 16 vCPUs (Intel Xeon)."]}}